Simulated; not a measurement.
{"series": "Knocking atoms off bare Si(100), with buckled dimers (p(2×2)), then modified (added HF: 2 in the cell, or 1.7 per nm²), along the normal", "what_changes": "the kicked atoms", "about": "These values are gathered from the members' own records, and the series may have further members that aren't given here. A pair of members is compared in the methods that have both. The methods disagree on it if two put it in opposite orders, each by more than any stated margin, and it's otherwise too close to tell if one is within that margin. Signs are counted likewise. A percentage is null where the mean size is within the margin. Agreement between methods doesn't show that they're right.", "quantities": [{"quantity": "the least kick that takes it off, in eV", "methods_and_checks": ["Molecular dynamics in r²SCAN in VASP, on few k-points, with each threshold found to within 3%. Where surfaces are compared, each has one site, chosen for its few bonds to the host, and beside a foreign atom if any is. It needn't be the easiest site. A group's atoms all get the same velocity, and the threshold for a recoil of just one of them could be quite different. A sample was searched again in other functionals. Three thresholds in r²SCAN were checked against electron-beam damage. A threshold's largest part is the energy to free an atom, which was checked by 24 elements' cohesive energies, without zero-point or spin–orbit terms. In r²SCAN those are a mean of 0.36 eV (6%) off, and the differences between elements 0.51 eV (25%), of which 94% have the right sign. The three thresholds meet the marks that were set beforehand, but those differences miss theirs, of 20%, so a comparison between elemental solids is rough."], "members": [{"member": "F from atom 73, with 1 bond to Si", "r²SCAN": 6.71}, {"member": "H from atom 72, with 1 bond to Si", "r²SCAN": 3.58, "PBEsol": 3.58, "RPBE": 3.39}, {"member": "SiF from atom 69, with 3 bonds to Si", "note": "After a weaker kick it comes back while moving fast sideways, and might then bounce off.", "r²SCAN": 8.23}]}, {"quantity": "the frozen removal energy, in eV", "methods_and_checks": ["In VASP, on few k-points. The energy to take the kicked atoms far away with every atom frozen, theirs and the slab's, as single points on the r²SCAN structure. The slab and the free atoms are each neutral, and each the lowest that a few starting spins led to. The other methods start from r²SCAN's electronic states, and only rVV10 has long-range dispersion. Nothing relaxes, so it's more than a desorption energy. It can't be measured."], "members": [{"member": "F from atom 73, with 1 bond to Si", "r²SCAN": 5.8, "r²SCAN+rVV10": 5.83, "PBEsol": 6.16, "RPBE": 5.58, "HSE06": 5.7}, {"member": "H from atom 72, with 1 bond to Si", "r²SCAN": 3.48, "r²SCAN+rVV10": 3.5, "PBEsol": 3.47, "RPBE": 3.32, "HSE06": 3.47}, {"member": "SiF from atom 69, with 3 bonds to Si", "r²SCAN": 6.26, "r²SCAN+rVV10": 6.43, "PBEsol": 6.22, "RPBE": 5.52, "HSE06": 6.35}], "agreement": {"margin": 0.1, "all methods": {"on_each_member's_sign": {"agree": 3, "disagree": 0}, "on_each_pair's_order": {"agree": 2, "disagree": 0, "too_close_to_tell": 1}}, "r²SCAN+rVV10 against r²SCAN": {"on_each_member's_sign": {"agree": 3, "disagree": 0}, "on_each_pair's_order": {"agree": 3, "disagree": 0}, "mean_difference": 0.0733, "mean_absolute_difference_as_percent_of_the_mean_size": 1.4, "mean_absolute_difference_in_changes_between_members_as_percent_of_their_mean_size": 5.4}, "PBEsol against r²SCAN": {"on_each_member's_sign": {"agree": 3, "disagree": 0}, "on_each_pair's_order": {"agree": 2, "disagree": 0, "too_close_to_tell": 1}, "mean_difference": 0.103, "mean_absolute_difference_as_percent_of_the_mean_size": 2.6, "mean_absolute_difference_in_changes_between_members_as_percent_of_their_mean_size": 14.4}, "RPBE against r²SCAN": {"on_each_member's_sign": {"agree": 3, "disagree": 0}, "on_each_pair's_order": {"agree": 2, "disagree": 0, "too_close_to_tell": 1}, "mean_difference": -0.373, "mean_absolute_difference_as_percent_of_the_mean_size": 7.2, "mean_absolute_difference_in_changes_between_members_as_percent_of_their_mean_size": 20.9}, "HSE06 against r²SCAN": {"on_each_member's_sign": {"agree": 3, "disagree": 0}, "on_each_pair's_order": {"agree": 3, "disagree": 0}, "mean_difference": -0.00667, "mean_absolute_difference_as_percent_of_the_mean_size": 1.3, "mean_absolute_difference_in_changes_between_members_as_percent_of_their_mean_size": 6.8}}}]}